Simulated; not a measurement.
{"formula": "HgInPSe", "space_group": "R3m", "property": "surface energy and band edges", "of": {"face": "(1 0 -1 1)", "terminations": ["Se, with In at 0.45 Å beneath it as cut", "Hg, with P at 0.42 Å beneath it as cut"]}, "method": {"name": "r²SCAN+rVV10 on a slab, with HSE06 for the band edges that are marked so", "program": "dft", "known_error": "We haven't tested such a face's values against measurement."}, "notes": ["The surface stress is rough: in our test on one face of a metal, it went from 0.8 to 1.9 N/m with the mesh and the thickness.", "The cut breaks 6.7 Hg–Se (2.70 Å) and 3.3 In–P (2.55 Å) bonds per nm², for the two new faces together.", "The slab's two sides differ, so its energy and stress are their means, and any pair of numbers is in the order of the terminations.", "The slab is bare and stoichiometric. A learned potential (PET-OMat) chose its cut and starting positions, from which r²SCAN+rVV10 relaxed it, with its middle held. A reconstruction may have been missed.", "The remaining notes are on the crystal's structure and ground state.", "The ground state's two gaps alone don't show whether spin–orbit coupling has inverted the bands."], "caution": "Some of these results are doubtful; see the notes after them.", "values": {"mean_surface_energy_J_per_m2": 0.67, "ionisation_energy_eV": null, "electron_affinity_eV": null, "mean_tensile_surface_stress_averaged_over_directions_N_per_m": 0.4, "outer_atoms_move_out_from_slab_middle_A": [{"Se": 0.35}, {"Hg": -0.86}]}, "structure": {"cell": {"a": 4.213, "c": 21.064}, "sites": [["Hg", "3a", 0, 0, 0], ["In", "3a", 0, 0, 0.4868], ["P", "3a", 0, 0, 0.1171], ["Se", "3a", 0, 0, 0.6111]], "relaxed_in": "r²SCAN+rVV10", "starting_structure": "a calculated one, made by putting other elements into a structure from the Materials Project or the Crystallography Open Database and relaxing it with the learned potential PET-OMat", "slab": {"atoms": 24, "thickness_A": 21.6, "surface_cell": {"a": 4.21, "b": 7.43, "gamma": 106.5}}}, "ground_state": {"method": "r²SCAN+rVV10", "program": "dft", "energy_above_hull_meV_per_atom": 29, "magnetic_order": "none"}, "notes_on_the_results": {"notes": ["Once relaxed, the slab seems to have an electric field inside, which tilts its levels from one face to the other. So its levels are unreliable, and aren't given as values.", "The slab has no gap, because its faces have states of their own or charge passes between them. Moments or a larger reconstruction could open a gap and lower the energy.", "The values leave out spin–orbit coupling, which takes the crystal's gap from 0.24 to 0.15 eV, and can move both band edges. If it inverts the bands, the real face may have states that cross the gap.", "The remaining notes are on the crystal's structure and ground state.", "In r²SCAN+rVV10, a gap as narrow as this crystal's is often half the real one, or less."]}, "run_times": {"this_property": ["The learned potential PET-OMat, first guess at the structure, which DFT may not use (4 atoms): 19 s on 4 vCPUs (AMD EPYC).", "The learned potential PET-OMat, screening and relaxations of candidate slabs, 4 runs (at most 128 atoms): from 52 s (1 face) to 2.3 min (12 faces) on 16 vCPUs, summing to 5.3 min.", "r²SCAN+rVV10 relaxation in a fixed cell (28 atoms, 12 k-points, cell with vacuum, 7 steps): 5.9 min on 4 vCPUs (Intel Xeon Platinum 8488C).", "r²SCAN+rVV10 relaxation in a fixed cell (40 atoms, 12 k-points, cell with vacuum, 7 steps): 6 s on one H100 GPU.", "r²SCAN+rVV10 relaxation in a fixed cell, 3 runs (cell with vacuum): from 32 s (16 atoms, 18 k-points, 6 steps) to 70 s (24 atoms, 18 k-points, 6 steps) on 16 vCPUs (AMD EPYC), summing to 2.9 min.", "r²SCAN+rVV10 single point, 14 runs: from 14 s (4 atoms, 256 k-points) to 6.1 min (32 atoms, 78 k-points, cell with vacuum) on 4 vCPUs, summing to 27 min.", "r²SCAN+rVV10 single point, 9 runs: from 18 s (16 atoms, 15 k-points, cell with vacuum) to 5.2 min (48 atoms, 56 k-points, cell with vacuum) on 16 vCPUs (AMD EPYC), summing to 15 min.", "r²SCAN+rVV10 single point, 2 runs (cell with vacuum): 6 s (40 atoms, 65 k-points) and 6 s (24 atoms, 104 k-points) on one H100 GPU.", "r²SCAN+rVV10 single point with band energies (40 atoms, 16 k-points, bands at 20 k-points, cell with vacuum): 55 s on 16 vCPUs (AMD EPYC).", "r²SCAN+rVV10 single point with band energies (4 atoms, 196 k-points, bands at 1 k-point): 12 s on 4 vCPUs (Intel Xeon Platinum 8259CL).", "HSE06 single point (4 atoms, 196 k-points): 15 s on 16 vCPUs (AMD EPYC).", "HSE06 single point with band energies (4 atoms, 196 k-points, bands at 3 k-points): 71 s on 16 vCPUs (Intel Xeon).", "HSE06 single point, 2 runs (cell with vacuum): 10 min (16 atoms, 15 k-points) and 14 min (28 atoms, 9 k-points) on 16 vCPUs (AMD EPYC).", "Together these used 15 vCPU-hours and 18 s of an H100.", "These runs were for 6 cuts of its faces together."]}}